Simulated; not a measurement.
{"formula": "ScCoZn2", "space_group": "Cmcm", "property": "altermagnetism and spin splitting", "method": {"name": "r²SCAN", "program": "dft", "known_error": "Its classing of a given order agreed with a second analysis for all 137 antiferromagnets in our tests, so it is as sure as the calculated order and structure."}, "notes": ["The remaining notes are on the crystal's structure and ground state.", "r²SCAN puts the magnetic metals Cr, Fe and Co too low in energy beside many of their compounds, so one that has been made can seem unstable, most of all where that element is among its competing phases.", "r²SCAN can give a metal moments that are too large, or that the real one lacks, and can choose the wrong order."], "structure": {"cell": {"a": 3.517, "b": 9.056, "c": 7.66}, "sites": [["Sc", "4c", 0, 0.0629, 0.25], ["Co", "4c", 0, 0.7787, 0.25], ["Zn", "8f", 0, 0.3544, 0.0426]], "relaxed_in": "r²SCAN", "starting_structure": "a calculated one from the Alexandria database"}, "values": {"is_altermagnet": false, "largest_spin_moment_within_a_sphere_μB": 1.21}, "ground_state": {"method": "r²SCAN", "program": "dft", "energy_above_hull_meV_per_atom": 98, "magnetic_order": "antiferromagnetic"}, "notes_on_the_results": {"notes": ["In the calculated order, spins are parallel out to 3.52 Å, and opposed in all of the Co–Co pairs at 4.25 Å and in all at 4.86 Å. The real crystal's pattern can be another.", "It isn't an altermagnet, since a translation takes one spin's atoms to the other's, which makes the two spins' bands the same at every k-point. None of the orders that were searched is one."]}}